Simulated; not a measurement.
{"formula": "NiRuRhIr", "space_group": "R3m", "property": "magnetic ground state among collinear orders", "method": {"name": "r²SCAN", "program": "dft", "known_error": "On metals of V to Ni other than oxides and halides in our tests, it told rightly whether a magnet has a net moment or is an antiferromagnet in 82 of 96, made strong magnets' net moments 14% too large on average, and gave moments to 13 of 22 that have no magnetic order. Its competing phases and elements may have used any of our builds. Put on one zero, their energies agreed within 0.13 meV per atom in nine of ten, but about one magnetic run in fifty ended in another state."}, "notes": ["The moments are spins alone, and a site's is that within a sphere whose radius is about 0.4 of its atom's shortest bond.", "The values with spin–orbit coupling rest on a further run, with no atom moved and the spins started along c. All the others leave it out.", "Plain r²SCAN's moments in the antiferromagnetic metals that we tested were about right where the measured ones are large, but 1 to 2 μB too high where those are about 2 μB or less. Plain r²SCAN also gives moments, small or large, to many metals that have no magnetic order."], "caution": "Some of these results are doubtful; see the notes after them.", "values": {"magnetic_order": "antiferromagnetic", "kind_of_order_is_decided_in_this_method": false, "net_moment_μB_per_formula_unit": 0.0, "site_moments_μB": {"Ni": [0.68, -0.68], "Ru": [0.12, -0.12], "Rh": [0.21, -0.21], "Ir": [0.07, -0.07]}, "with_spin_orbit": {"sizes_of_spin_moments_μB": {"Ni": 0.65, "Rh": 0.2}}, "without_it_on_the_same_k_points": {"sizes_of_spin_moments_μB": {"Ni": 0.66, "Rh": 0.21}}, "list_of_orders": [{"order": "the ground state's order (spins opposed in none of the Ni–Ni pairs at 2.68 Å and all at 8.59 Å)", "energy_meV_per_magnetic_atom": -0.6}, {"order": "parallel spins", "energy_meV_per_magnetic_atom": 0}, {"order": "spins opposed in none of the Ni–Ni pairs at 2.68 Å and half at 8.59 Å", "energy_meV_per_magnetic_atom": 0.2}, {"order": "spins opposed in 1/3 of the Ni–Ni pairs at 2.68 Å and 5/6 at 8.59 Å (0.5 μB on Ni)", "energy_meV_per_magnetic_atom": 11.3}]}, "structure": {"cell": {"a": 2.683, "c": 25.356}, "sites": [["Ni", "3a", 0, 0, 0], ["Ru", "3a", 0, 0, 0.1661], ["Rh", "3a", 0, 0, 0.5844], ["Ir", "3a", 0, 0, 0.4146]], "relaxed_in": "r²SCAN", "starting_structure": "a calculated one from the Alexandria database"}, "ground_state": {"method": "r²SCAN", "program": "dft", "energy_above_hull_meV_per_atom": 68}, "notes_on_the_results": {"notes": ["By their coarse meshes of k-points, the list's energies can be several meV off.", "The magnetic order is undecided, since the lowest states are too close to rank with confidence. One of them has a net moment of 0.8 μB per formula unit, and the values are for another. Spins are parallel out to 8.05 Å, and opposed in all of the Ni–Ni pairs at 8.59 Å and in all at 9.00 Å. The spins form alternating (001) layers, 8.5 Å apart.", "This is the lowest state found from eight collinear starts. The list's distances and energies, per Ni, are from rougher runs with fewer k-points, on the structure relaxed from parallel spins. With the full k-points, and relaxed only where that promised a gain, this state lies 1.9 meV per Ni below parallel spins. Relaxing this order promised next to no gain, so its structure is the one to which the parallel start relaxed. The list leaves out further states, from +16.2 up."]}}